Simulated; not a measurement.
{"formula": "Sc4GeP2", "space_group": "Cmcm", "property": "magnetic moments under pressure", "method": {"name": "r²SCAN, from cells of slightly less and more volume with the shape and atoms relaxed, at 0 K", "program": "dft", "known_error": "In our tests of r²SCAN on three strongly magnetic metals, the net moment's fall with pressure was within 12% of the measured one in two of them, but three times too small in YFe₂, and in 29 crystals whose d ln m/d ln V was 1 or more, another meta-GGA found no magnetic order in half, and typically differed by a factor of two in the rest."}, "caution": "The crystal's structure or ground state is in some doubt; see the notes after the results.", "values": {"log_moment_slope_with_log_volume": 0.55, "hydrostatic_bulk_modulus_GPa": 89.1}, "structure": {"cell": {"a": 3.789, "b": 12.19, "c": 12.37}, "sites": [["Sc", "4a", 0, 0, 0], ["Sc", "4c", 0, 0.4549, 0.25], ["Sc", "8f", 0, 0.2701, 0.6218], ["Ge", "4c", 0, 0.1125, 0.25], ["P", "8f", 0, 0.3655, 0.0625]], "relaxed_in": "r²SCAN", "starting_structure": "a calculated one from the Alexandria database"}, "ground_state": {"method": "r²SCAN", "program": "dft", "energy_above_hull_meV_per_atom": 61, "magnetic_order": "antiferromagnetic"}, "notes_on_the_results": {"notes": ["With 2% less and more volume (steps of 0.02 in ln V), and the shape and atoms relaxed, in the same magnetic order, the pressure changes by +1.85 and −1.71 GPa, which is a bulk modulus of 89.1 GPa. Each 1% of volume changes a by 0.31%, b by 0.37% and c by 0.32%.", "The integral of the spin density's size, which is 0.12 μB per atom, changes by −1.08% when squeezed and by +1.11% when stretched, so d ln m/d ln V is 0.55.", "The remaining notes are on the crystal's structure and ground state.", "Only some starts reach its moments, and DFT often gives such a metal moments that the real one lacks, so this one's may not be real."]}, "run_times": {"this_property": ["r²SCAN relaxation in a fixed cell, 6 runs (28 atoms, 162 k-points, spin-polarised): from 49 s (2 steps) to 1.8 min (4 steps) on 16 vCPUs (AMD EPYC), summing to 7.8 min."]}}